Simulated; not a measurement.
{"material": "amorphous SiO₂/largely crystalline HfO₂ with an oxide layer of 50% Ba and 50% Sr", "family": "dipole layers between amorphous silica and largely crystalline hafnia", "design": {"dopant": "Ba", "codopant": "Sr", "share": 50}, "added_cations_1e14_per_cm2": {"Ba": 3.63, "Sr": 3.63}, "method": "Learned potentials made this structure. NEP89 quenched the two films, and PET-MAD relaxed them, and then, with every mass set to 25 u, melted the middle of the stack at 5000 K, held it at 3200 K for 4.5 ps, cooled it to 1400 K in 9 ps and then to 100 K, and relaxed it. r²SCAN at 500 eV (PAW, Γ point, dipole correction) then relaxed it for up to 12 steps, towards 0.12 eV/Å. Atoms tagged 0 stayed where the potentials put them, and those tagged 2 moved as one body. The undoped stacks' and crystalline oxides' values were calculated beforehand in the DFT code, with the same PAW files. A threshold shift is the vacuum step of a blank, which is the same stack with a layer of HfO₂, less this stack's.", "check_against_measurements": "This method missed its check: for six elements, differences between mean shifts were 0.32 V off, where 0.25 was allowed and predicting no change gives 0.44. That supports a large change's direction, and not its size. The other quantities are unchecked. No measured shift was compared for Ba. Measured with Sr alone, in other stacks: the most negative of five caps of unknown dose (Kirsch et al., Applied Physics Letters, 2008), whose shifts were 0.25 to 0.6 V in size (Sivasubramani et al., VLSI Symposium 2007).", "limits": "There is no silicon channel, gate metal or fixed charge, and the layer was put at the interface by hand. The potentials have no explicit long-range electrostatics. PET-MAD's energies favour large dipoles more than r²SCAN's do, so it probably exaggerates differences between layers. The slab's free faces can set its gap. The melt's height is fixed by an assumed volume for each oxide, which the added thickness mostly repeats.", "note": "This is one small glass. Its step scatters from glass to glass by 0.6 to 1.2 V, depending on the layer, so only the mean of many is a prediction. A state's shares are as the DFT code divides it among the atoms, and another division would give other shares.", "zero_of_the_shifts": "The blank only adds HfO₂ to HfO₂, which should shift nothing, yet its vacuum step lies 0.26 ± 0.05 V from that of the stack with no layer, for an unknown cause. So the zero of these shifts is unsure by about that much, and those from the blank were mostly more negative than the measured ones.", "threshold_shift_of_all_cells_V": {"mean": -1.174, "standard_error": 0.09, "cells": 127, "mean_from_the_stack_with_no_layer": -0.912}, "r2SCAN": {"vacuum_step_hafnia_less_silica_eV": -1.56, "slab_gap_eV": 3.587, "highest_filled_state_shares": {"O": 0.94, "Si": 0.05, "Hf": 0.0, "Sr": 0.0, "Ba": 0.0}, "lowest_empty_state_shares": {"O": 0.45, "Si": 0.01, "Hf": 0.5, "Sr": 0.03, "Ba": 0.01}, "threshold_shift_V": 0.195, "largest_force_left_eV_per_angstrom": 0.05, "dopants": {"Ba": {"effective_coordination_number": 6.84, "oxygen_bond_angstrom": 2.759, "share_of_its_oxygens_on_Si": 0.52, "share_of_its_oxygens_on_Hf": 0.52}, "Sr": {"effective_coordination_number": 5.86, "oxygen_bond_angstrom": 2.547, "share_of_its_oxygens_on_Si": 0.38, "share_of_its_oxygens_on_Hf": 0.69}}, "Si_O_Si_bridges": 46, "oxygens_on_one_Si": 6, "O_O_bonds": 0}, "structure_from_the_learned_potentials": {"cell_angstrom": [10.5, 10.5, 30.0], "elements": "O O O O O Si Si O Si Si Si Si O O O O O O Si O O O Si O Si Si O Si Si O O O O O O Si O O O O Si O O O O Si Si Si O O O Si Si Si O O O O O O O Si O O O Si O O Si Si O O Hf O O O Hf Hf O O O O Hf O O Hf O O Hf O Hf O O O Hf O O O O O Hf Hf O O O O O O O Hf O O O O O O O Hf Hf Hf Hf O O O O O Hf O O Hf Hf O O Hf Hf O O Hf Hf O Hf Hf O O Sr O Sr O O O Sr Ba O Sr Ba O Ba O Ba O", "tags": "0001110111010010110000111011001110100011000101001010110000100111100011111221121121211121112222111222211222222112111211222111222222121121121112211111111111111111", "positions_angstrom": [[0.65, 7.372, 8.939], [7.923, 1.244, 9.168], [8.606, 9.774, 6.154], [9.424, 2.243, 13.024], [2.945, 0.446, 11.094], [7.439, 7.187, 10.306], [7.054, 9.508, 6.597], [5.936, 7.662, 10.897], [8.366, 2.788, 9.527], [5.024, 6.86, 11.973], [3.577, 5.791, 7.53], [3.242, 1.294, 13.768], [9.646, 9.429, 8.462], [1.666, 3.479, 5.602], [8.469, 8.416, 10.349], [0.365, 2.667, 7.701], [1.013, 6.592, 13.2], [4.157, 5.673, 11.287], [6.63, 6.561, 7.332], [2.725, 1.775, 7.224], [2.504, 6.864, 6.93], [7.392, 6.573, 8.777], [0.205, 1.179, 13.146], [0.405, 0.89, 11.589], [7.502, 5.636, 12.959], [6.426, 0.661, 8.905], [5.426, 0.918, 10.27], [8.927, 3.461, 11.876], [10.016, 9.482, 6.894], [9.395, 3.806, 5.83], [9.732, 3.103, 10.371], [7.741, 6.001, 11.389], [4.346, 1.766, 12.617], [0.58, 0.2, 6.711], [7.72, 4.029, 13.11], [1.262, 1.297, 7.714], [8.175, 3.65, 8.143], [7.003, 2.709, 5.903], [7.507, 3.067, 10.936], [9.952, 4.673, 12.383], [0.353, 3.848, 6.554], [1.536, 0.612, 9.142], [5.041, 6.431, 7.621], [3.614, 3.14, 10.446], [3.737, 4.37, 6.784], [4.201, 8.837, 14.252], [5.783, 1.675, 6.213], [3.136, 2.977, 6.219], [8.225, 6.358, 14.201], [4.432, 2.27, 5.486], [1.696, 1.82, 13.576], [7.929, 3.869, 6.556], [3.086, 4.758, 10.426], [1.399, 0.091, 10.624], [6.676, 9.743, 8.17], [6.801, 7.912, 6.428], [5.627, 1.62, 7.847], [6.175, 0.134, 5.771], [4.064, 7.824, 12.9], [0.434, 5.36, 7.171], [0.163, 8.031, 6.477], [10.124, 8.285, 9.832], [0.774, 9.136, 10.693], [5.877, 6.049, 13.135], [3.211, 10.159, 14.014], [0.928, 6.899, 7.384], [2.892, 5.455, 8.961], [7.207, 5.324, 6.446], [4.071, 1.622, 10.955], [0.461, 5.873, 11.867], [1.724, 4.935, 11.262], [10.182, 6.904, 10.97], [1.909, 4.665, 17.274], [1.618, 0.209, 22.502], [10.363, 8.314, 24.512], [6.65, 7.107, 20.804], [3.238, 8.322, 17.644], [3.366, 1.625, 22.985], [2.421, 9.092, 19.622], [9.398, 7.23, 18.383], [6.867, 0.255, 24.456], [3.399, 1.333, 20.776], [10.364, 6.874, 22.988], [0.832, 2.955, 16.879], [3.726, 4.462, 16.427], [7.566, 7.614, 18.824], [5.114, 7.988, 22.698], [1.246, 8.7, 17.233], [1.547, 0.262, 20.328], [3.605, 7.884, 15.488], [5.115, 9.462, 24.086], [8.626, 5.46, 22.502], [3.365, 0.256, 24.458], [8.612, 7.986, 22.7], [10.423, 2.629, 18.731], [2.049, 6.413, 18.521], [7.295, 9.56, 19.487], [6.861, 8.314, 24.514], [5.114, 2.74, 22.694], [6.866, 5.504, 24.457], [5.115, 4.211, 24.085], [7.338, 3.817, 18.394], [5.468, 2.35, 18.266], [10.368, 5.505, 24.462], [3.365, 5.506, 24.46], [3.366, 8.316, 24.512], [8.626, 0.208, 22.502], [1.617, 5.458, 22.502], [10.367, 0.254, 24.46], [0.518, 7.996, 19.097], [3.968, 10.063, 17.396], [8.615, 2.737, 22.7], [3.511, 6.746, 20.912], [10.346, 1.609, 20.772], [3.815, 4.246, 20.104], [1.614, 7.987, 22.701], [0.411, 6.748, 20.712], [1.964, 5.492, 20.428], [3.363, 6.876, 22.987], [6.862, 6.875, 22.988], [1.615, 9.461, 24.087], [10.221, 9.624, 20.028], [6.714, 5.76, 18.478], [8.485, 1.766, 18.778], [5.12, 0.212, 22.501], [10.367, 3.064, 24.509], [8.615, 9.46, 24.087], [6.863, 3.066, 24.511], [1.618, 2.737, 22.698], [1.617, 4.21, 24.087], [8.481, 0.443, 20.322], [3.367, 3.065, 24.511], [1.236, 1.088, 18.596], [5.257, 5.848, 20.114], [6.864, 1.627, 22.986], [7.291, 8.232, 17.013], [6.409, 4.04, 20.237], [8.618, 4.21, 24.086], [4.998, 2.583, 20.263], [6.697, 1.413, 20.864], [5.121, 2.818, 16.314], [10.366, 1.624, 22.985], [5.116, 5.461, 22.5], [9.201, 4.146, 18.034], [6.346, 10.332, 17.026], [6.341, 1.602, 15.415], [4.908, 9.254, 20.521], [4.788, 7.434, 18.664], [1.22, 4.027, 19.289], [5.708, 9.272, 14.488], [1.736, 0.594, 16.346], [10.223, 7.922, 15.0], [6.717, 4.028, 16.478], [2.847, 5.661, 14.154], [6.971, 0.811, 13.129], [1.058, 5.582, 15.845], [9.404, 4.049, 15.247], [3.616, 1.981, 15.174], [6.047, 6.521, 15.891], [10.338, 0.092, 14.256]]}, "structure_after_r2SCAN": {"cell_angstrom": [10.5, 10.5, 30.0], "elements": "O O O O O Si Si O Si Si Si Si O O O O O O Si O O O Si O Si Si O Si Si O O O O O O Si O O O O Si O O O O Si Si Si O O O Si Si Si O O O O O O O Si O O O Si O O Si Si O O Hf O O O Hf Hf O O O O Hf O O Hf O O Hf O Hf O O O Hf O O O O O Hf Hf O O O O O O O Hf O O O O O O O Hf Hf Hf Hf O O O O O Hf O O Hf Hf O O Hf Hf O O Hf Hf O Hf Hf O O Sr O Sr O O O Sr Ba O Sr Ba O Ba O Ba O", "tags": "0001110111010010110000111011001110100011000101001010110000100111100011111221121121211121112222111222211222222112111211222111222222121121121112211111111111111111", "positions_angstrom": [[0.65, 7.372, 8.939], [7.923, 1.244, 9.168], [8.606, 9.774, 6.154], [9.501, 2.351, 12.988], [2.964, 0.508, 11.077], [7.461, 7.246, 10.26], [7.054, 9.508, 6.597], [5.962, 7.749, 10.797], [8.376, 2.791, 9.515], [5.064, 6.957, 11.875], [3.577, 5.791, 7.53], [3.357, 1.478, 13.666], [9.646, 9.429, 8.462], [1.666, 3.479, 5.602], [8.48, 8.477, 10.332], [0.365, 2.667, 7.701], [0.974, 6.703, 13.17], [4.2, 5.736, 11.241], [6.63, 6.561, 7.332], [2.725, 1.775, 7.224], [2.504, 6.864, 6.93], [7.392, 6.573, 8.777], [0.297, 1.32, 13.134], [0.423, 0.891, 11.602], [7.526, 5.721, 12.884], [6.426, 0.661, 8.905], [5.433, 0.934, 10.247], [8.955, 3.53, 11.838], [10.016, 9.482, 6.894], [9.395, 3.806, 5.83], [9.745, 3.124, 10.342], [7.744, 6.038, 11.31], [4.434, 1.91, 12.498], [0.58, 0.2, 6.711], [7.756, 4.12, 13.049], [1.262, 1.297, 7.714], [8.175, 3.65, 8.143], [7.003, 2.709, 5.903], [7.523, 3.089, 10.916], [9.98, 4.743, 12.31], [0.353, 3.848, 6.554], [1.536, 0.612, 9.142], [5.041, 6.431, 7.621], [3.611, 3.192, 10.385], [3.737, 4.37, 6.784], [4.329, 9.026, 14.064], [5.783, 1.675, 6.213], [3.136, 2.977, 6.219], [8.283, 6.487, 14.069], [4.432, 2.27, 5.486], [1.804, 1.991, 13.462], [7.929, 3.869, 6.556], [3.106, 4.804, 10.424], [1.421, 0.108, 10.629], [6.676, 9.743, 8.17], [6.801, 7.912, 6.428], [5.627, 1.62, 7.847], [6.175, 0.134, 5.771], [4.113, 7.98, 12.744], [0.434, 5.36, 7.171], [0.163, 8.031, 6.477], [10.135, 8.316, 9.82], [0.802, 9.151, 10.68], [5.901, 6.158, 13.058], [3.32, 10.34, 13.894], [0.928, 6.899, 7.384], [2.892, 5.455, 8.961], [7.207, 5.324, 6.446], [4.081, 1.681, 10.884], [0.47, 5.961, 11.843], [1.779, 5.033, 11.301], [10.16, 6.942, 10.926], [2.188, 4.944, 17.067], [1.978, 0.539, 22.211], [10.722, 8.644, 24.221], [6.996, 7.428, 20.512], [3.517, 8.598, 17.409], [3.726, 1.956, 22.694], [2.736, 9.397, 19.388], [9.741, 7.546, 18.094], [7.227, 0.586, 24.165], [3.732, 1.649, 20.501], [10.724, 7.204, 22.697], [1.089, 3.26, 16.654], [3.979, 4.722, 16.169], [7.901, 7.895, 18.516], [5.474, 8.319, 22.407], [1.525, 8.996, 17.024], [1.892, 0.582, 20.061], [3.797, 8.087, 15.319], [5.475, 9.792, 23.796], [8.986, 5.79, 22.211], [3.725, 0.586, 24.167], [8.972, 8.316, 22.409], [10.731, 2.951, 18.512], [2.379, 6.722, 18.283], [7.641, 9.848, 19.163], [7.221, 8.645, 24.224], [5.474, 3.07, 22.404], [7.226, 5.835, 24.166], [5.475, 4.542, 23.794], [7.646, 4.078, 18.143], [5.748, 2.596, 18.03], [10.728, 5.835, 24.171], [3.725, 5.837, 24.169], [3.726, 8.646, 24.221], [8.986, 0.539, 22.211], [1.977, 5.789, 22.212], [10.727, 0.584, 24.169], [0.833, 8.312, 18.878], [4.267, 10.325, 17.159], [8.975, 3.067, 22.409], [3.869, 7.07, 20.627], [10.667, 1.931, 20.499], [4.147, 4.563, 19.818], [1.974, 8.317, 22.41], [0.736, 7.054, 20.464], [2.32, 5.809, 20.163], [3.723, 7.206, 22.696], [7.222, 7.206, 22.697], [1.975, 9.792, 23.796], [10.548, 9.947, 19.774], [7.045, 6.041, 18.207], [8.812, 2.052, 18.474], [5.48, 0.543, 22.21], [10.727, 3.395, 24.218], [8.975, 9.79, 23.796], [7.223, 3.396, 24.22], [1.978, 3.067, 22.407], [1.977, 4.541, 23.796], [8.809, 0.739, 20.023], [3.727, 3.395, 24.22], [1.58, 1.432, 18.36], [5.609, 6.149, 19.849], [7.224, 1.957, 22.695], [7.666, 8.464, 16.677], [6.733, 4.339, 19.982], [8.978, 4.541, 23.795], [5.323, 2.884, 19.999], [7.055, 1.724, 20.575], [5.357, 3.056, 16.088], [10.726, 1.954, 22.694], [5.476, 5.792, 22.21], [9.498, 4.482, 17.858], [6.618, 10.547, 16.716], [6.495, 1.816, 15.156], [5.257, 9.574, 20.212], [5.133, 7.733, 18.369], [1.532, 4.342, 19.066], [5.846, 9.459, 14.218], [1.875, 0.822, 16.14], [10.247, 8.11, 15.06], [6.992, 4.237, 16.25], [2.944, 5.894, 13.953], [7.032, 0.97, 12.871], [1.266, 5.887, 15.727], [9.638, 4.305, 15.067], [3.77, 2.191, 15.038], [6.192, 6.73, 15.746], [10.501, 0.299, 14.324]]}, "run_times": ["melt and quench of 2 cells with the learned potential PET-MAD, 64 runs (160 atoms): 2,020 to 5,320 s each on 4 vCPUs (AMD EPYC, Intel Xeon).", "r²SCAN relaxation, 127 runs (160 atoms): 115 to 1,219 s each on 16 vCPUs (AMD EPYC, Intel Xeon).", "HSE06 single point, 4 runs (160 atoms): 393 to 486 s each on 16 vCPUs (AMD EPYC)."]}